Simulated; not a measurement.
{"material": "amorphous Ta₀.₈Nb₀.₂O₂.₅ on GaN", "family": "amorphous insulators on GaN and silicon carbide", "design": {"channel": "GaN", "host": "Ta", "guest": "Nb", "share": 0.2, "nitrogen": 0}, "what": "one periodic stack of amorphous Ta₀.₈Nb₀.₂O₂.₅ and GaN(0001), with two interfaces", "formula": "Ga120Nb6Ta24H18N120O84", "method": "Quenched from the melt with the learned potential PET-MAD, and partly relaxed in r²SCAN with the channel's inner planes held. The barriers use this stack's line-up, HSE06 edges for the channel, and dielectric-dependent PBE0 edges for the vibrating glass. The channel is two mirrored halves, whose backs are capped with hydrogen and face each other across a gap.", "check_against_measurements": {"summary": "Barriers for holes were compared with 18 photoemission values from three groups, mostly of simple oxides on GaN. A change of insulator within one group's values was 0.63 eV off, against 1.03 eV for predicting no change, but among the metal oxides alone it was hardly better than predicting no change. Barriers for electrons failed the same check (1.6 eV off, no better than no change), and oxynitrides, the interface's own dipole and the other properties are unchecked.", "properties": {"barrier for holes": {"bar": "missed, with an error in a change of 0.63 eV, where 0.5 was allowed and predicting no change gives 1.03", "least_change_taken_as_resolved": "0.65 eV"}}, "failed": {"barrier for electrons": "an error in a change of 1.63 eV, against a bar of 0.50 and 1.60 for predicting no change"}}, "known_limit": "Against 12 measured cases on GaN and SiC, ten of this method's conduction edges were within about 0.8 eV, as often high as low. MgO's was about 3 eV too low, and that of an oxide of Al and Ti 1.5 eV too high. So a change in the barrier for electrons between insulators was no better than predicting none.", "caveats": ["By our own rule, a cell is partly crystallised if its cations' strongest Bragg peak is over half a perfect crystal's. Glassy ones have 0.15 to 0.4 of it, and some lie between.", "The hybrid's gaps of these glasses can miss those of real films by about 2 eV either way. Silica's is 9.9 eV against a measured 8.9 (Afanas'ev and Stesmans, 2000), and MgO's barriers on GaN are 2.3 eV for holes and 0.1 for electrons, against a measured 1.2 and 2.8 (Supardan and colleagues, 2019)."], "against_photoemission": "This very pair wasn't compared. In the check's Ta₂O₅ on GaN, the insulator's conduction edge over the channel's valence edge is 0.78 eV above one group's measured value, and the barrier for holes is 0.44 eV above one group's measured value. This design may miss by another amount.", "quench_ps": 14.1, "partly_crystallised": false, "strongest_bragg_peak_of_the_cations": 0.266, "barriers_ev": {"electrons": 1.352, "holes": 1.033}, "r2scan_gap_at_one_k_point_ev": 2.424, "largest_force_left_ev_angstrom": 0.07, "structure_from_learned_potential": {"lattice_angstrom": [[9.567, 5.524, 0.0], [-9.567, 5.524, 0.0], [0.0, 0.0, 47.902]], "sites_fractional": [["Ga", 0.0043, 0.5024, 0.5846], ["Ga", 0.1739, 0.839, 0.5858], ["Ga", 0.0039, 0.0022, 0.583], ["Ga", 0.1688, 0.3339, 0.5873], ["Ga", 0.336, 0.6694, 0.5864], ["Ga", 0.3321, 0.1666, 0.5829], ["Ga", 0.5133, 0.5103, 0.5892], ["Ga", 0.673, 0.839, 0.5848], ["Ga", 0.503, 0.0045, 0.5841], ["Ga", 0.6685, 0.3346, 0.5873], ["Ga", 0.8412, 0.6721, 0.5853], ["Ga", 0.8361, 0.1697, 0.5848], ["N", 0.1716, 0.6706, 0.5722], ["N", 0.3376, 0.0013, 0.5708], ["N", 0.1677, 0.1716, 0.5708], ["N", 0.3399, 0.5018, 0.5752], ["N", 0.5031, 0.8356, 0.572], ["N", 0.5028, 0.3384, 0.5742], ["N", 0.6742, 0.6724, 0.5725], ["N", 0.8359, 0.0036, 0.5711], ["N", 0.6704, 0.1715, 0.5725], ["N", 0.8341, 0.5004, 0.5729], ["N", 0.0068, 0.8365, 0.5718], ["N", 0.0046, 0.3365, 0.5723], ["Ga", 0.1679, 0.6676, 0.5316], ["Ga", 0.3334, 0.9993, 0.5307], ["Ga", 0.1665, 0.1678, 0.5308], ["Ga", 0.3345, 0.4999, 0.5329], ["Ga", 0.5001, 0.8333, 0.5315], ["Ga", 0.5011, 0.335, 0.5323], ["Ga", 0.6673, 0.6672, 0.5318], ["Ga", 0.8331, 0.0003, 0.5309], ["Ga", 0.6673, 0.1676, 0.5316], ["Ga", 0.8331, 0.4996, 0.5319], ["Ga", 0.001, 0.8334, 0.5312], ["Ga", 0.0011, 0.3337, 0.5316], ["N", 0.0, 0.5, 0.5181], ["N", 0.1667, 0.8333, 0.5181], ["N", 0.0, 0.0, 0.5181], ["N", 0.1667, 0.3333, 0.5181], ["N", 0.3333, 0.6667, 0.5181], ["N", 0.3333, 0.1667, 0.5181], ["N", 0.5, 0.5, 0.5181], ["N", 0.6667, 0.8333, 0.5181], ["N", 0.5, 0.0, 0.5181], ["N", 0.6667, 0.3333, 0.5181], ["N", 0.8333, 0.6667, 0.5181], ["N", 0.8333, 0.1667, 0.5181], ["Ga", 0.0, 0.5, 0.4773], ["Ga", 0.1667, 0.8333, 0.4773], ["Ga", 0.0, 0.0, 0.4773], ["Ga", 0.1667, 0.3333, 0.4773], ["Ga", 0.3333, 0.6667, 0.4773], ["Ga", 0.3333, 0.1667, 0.4773], ["Ga", 0.5, 0.5, 0.4773], ["Ga", 0.6667, 0.8333, 0.4773], ["Ga", 0.5, 0.0, 0.4773], ["Ga", 0.6667, 0.3333, 0.4773], ["Ga", 0.8333, 0.6667, 0.4773], ["Ga", 0.8333, 0.1667, 0.4773], ["N", 0.1667, 0.6667, 0.4639], ["N", 0.3333, 1.0, 0.4639], ["N", 0.1667, 0.1667, 0.4639], ["N", 0.3333, 0.5, 0.4639], ["N", 0.5, 0.8333, 0.4639], ["N", 0.5, 0.3333, 0.4639], ["N", 0.6667, 0.6667, 0.4639], ["N", 0.8333, 1.0, 0.4639], ["N", 0.6667, 0.1667, 0.4639], ["N", 0.8333, 0.5, 0.4639], ["N", 0.0, 0.8333, 0.4639], ["N", 1.0, 0.3333, 0.4639], ["Ga", 0.1667, 0.6667, 0.4231], ["Ga", 0.3333, 1.0, 0.4231], ["Ga", 0.1667, 0.1667, 0.4231], ["Ga", 0.3333, 0.5, 0.4231], ["Ga", 0.5, 0.8333, 0.4231], ["Ga", 0.5, 0.3333, 0.4231], ["Ga", 0.6667, 0.6667, 0.4231], ["Ga", 0.8333, 1.0, 0.4231], ["Ga", 0.6667, 0.1667, 0.4231], ["Ga", 0.8333, 0.5, 0.4231], ["Ga", 0.0, 0.8333, 0.4231], ["Ga", 1.0, 0.3333, 0.4231], ["N", 0.0, 0.5, 0.4097], ["N", 0.1667, 0.8333, 0.4097], ["N", 0.0, 0.0, 0.4097], ["N", 0.1667, 0.3333, 0.4097], ["N", 0.3333, 0.6667, 0.4097], ["N", 0.3333, 0.1667, 0.4097], ["N", 0.5, 0.5, 0.4097], ["N", 0.6667, 0.8333, 0.4097], ["N", 0.5, 0.0, 0.4097], ["N", 0.6667, 0.3333, 0.4097], ["N", 0.8333, 0.6667, 0.4097], ["N", 0.8333, 0.1667, 0.4097], ["Ga", 0.0, 0.5, 0.3689], ["Ga", 0.1667, 0.8333, 0.3689], ["Ga", 0.0, 0.0, 0.3689], ["Ga", 0.1667, 0.3333, 0.3689], ["Ga", 0.3333, 0.6667, 0.3689], ["Ga", 0.3333, 0.1667, 0.3689], ["Ga", 0.5, 0.5, 0.3689], ["Ga", 0.6667, 0.8333, 0.3689], ["Ga", 0.5, 0.0, 0.3689], ["Ga", 0.6667, 0.3333, 0.3689], ["Ga", 0.8333, 0.6667, 0.3689], ["Ga", 0.8333, 0.1667, 0.3689], ["N", 0.1667, 0.6667, 0.3555], ["N", 0.3333, 1.0, 0.3555], ["N", 0.1667, 0.1667, 0.3555], ["N", 0.3333, 0.5, 0.3555], ["N", 0.5, 0.8333, 0.3555], ["N", 0.5, 0.3333, 0.3555], ["N", 0.6667, 0.6667, 0.3555], ["N", 0.8333, 1.0, 0.3555], ["N", 0.6667, 0.1667, 0.3555], ["N", 0.8333, 0.5, 0.3555], ["N", 0.0, 0.8333, 0.3555], ["N", 1.0, 0.3333, 0.3555], ["H", 0.3333, 1.0, 0.3342], ["H", 0.1667, 0.1667, 0.3342], ["H", 0.3333, 0.5, 0.3342], ["H", 0.5, 0.8333, 0.3342], ["H", 0.6667, 0.6667, 0.3342], ["H", 0.6667, 0.1667, 0.3342], ["H", 0.8333, 0.5, 0.3342], ["H", 0.0, 0.8333, 0.3342], ["H", 1.0, 0.3333, 0.3342], ["Ga", 0.0009, 0.4998, 0.0022], ["Ga", 0.1704, 0.8384, 0.0022], ["Ga", 0.9984, 0.9981, 0.0003], ["Ga", 0.1628, 0.3322, 0.0026], ["Ga", 0.3325, 0.6692, 0.9969], ["Ga", 0.3301, 0.1661, 0.0022], ["Ga", 0.5036, 0.5015, 0.9995], ["Ga", 0.6701, 0.832, 0.9987], ["Ga", 0.501, 0.0041, 0.0009], ["Ga", 0.6659, 0.3324, 0.0004], ["Ga", 0.8358, 0.6683, 0.001], ["Ga", 0.8348, 0.1687, 0.9996], ["N", 0.1693, 0.6694, 0.0133], ["N", 0.3354, 0.0027, 0.0153], ["N", 0.1633, 0.1655, 0.0148], ["N", 0.3345, 0.5028, 0.0115], ["N", 0.5015, 0.8338, 0.0113], ["N", 0.4992, 0.3335, 0.0133], ["N", 0.6686, 0.6669, 0.0141], ["N", 0.8324, 0.0004, 0.0127], ["N", 0.6687, 0.168, 0.0136], ["N", 0.8327, 0.5001, 0.0133], ["N", 0.0007, 0.8339, 0.0143], ["N", 0.9983, 0.333, 0.0153], ["Ga", 0.1679, 0.6671, 0.0541], ["Ga", 0.3338, 0.0005, 0.0551], ["Ga", 0.1659, 0.166, 0.0549], ["Ga", 0.3341, 0.5012, 0.0534], ["Ga", 0.5003, 0.833, 0.0531], ["Ga", 0.5002, 0.3337, 0.0541], ["Ga", 0.6671, 0.667, 0.0542], ["Ga", 0.8331, 0.0001, 0.0537], ["Ga", 0.6674, 0.167, 0.0542], ["Ga", 0.8331, 0.5001, 0.0543], ["Ga", 1.0, 0.8336, 0.0546], ["Ga", 0.9992, 0.3326, 0.055], ["N", 0.0, 0.5, 0.0676], ["N", 0.1667, 0.8333, 0.0676], ["N", 0.0, 0.0, 0.0676], ["N", 0.1667, 0.3333, 0.0676], ["N", 0.3333, 0.6667, 0.0676], ["N", 0.3333, 0.1667, 0.0676], ["N", 0.5, 0.5, 0.0676], ["N", 0.6667, 0.8333, 0.0676], ["N", 0.5, 0.0, 0.0676], ["N", 0.6667, 0.3333, 0.0676], ["N", 0.8333, 0.6667, 0.0676], ["N", 0.8333, 0.1667, 0.0676], ["Ga", 0.0, 0.5, 0.1084], ["Ga", 0.1667, 0.8333, 0.1084], ["Ga", 0.0, 0.0, 0.1084], ["Ga", 0.1667, 0.3333, 0.1084], ["Ga", 0.3333, 0.6667, 0.1084], ["Ga", 0.3333, 0.1667, 0.1084], ["Ga", 0.5, 0.5, 0.1084], ["Ga", 0.6667, 0.8333, 0.1084], ["Ga", 0.5, 0.0, 0.1084], ["Ga", 0.6667, 0.3333, 0.1084], ["Ga", 0.8333, 0.6667, 0.1084], ["Ga", 0.8333, 0.1667, 0.1084], ["N", 0.1667, 0.6667, 0.1218], ["N", 0.3333, 1.0, 0.1218], ["N", 0.1667, 0.1667, 0.1218], ["N", 0.3333, 0.5, 0.1218], ["N", 0.5, 0.8333, 0.1218], ["N", 0.5, 0.3333, 0.1218], ["N", 0.6667, 0.6667, 0.1218], ["N", 0.8333, 1.0, 0.1218], ["N", 0.6667, 0.1667, 0.1218], ["N", 0.8333, 0.5, 0.1218], ["N", 0.0, 0.8333, 0.1218], ["N", 1.0, 0.3333, 0.1218], ["Ga", 0.1667, 0.6667, 0.1627], ["Ga", 0.3333, 1.0, 0.1627], ["Ga", 0.1667, 0.1667, 0.1627], ["Ga", 0.3333, 0.5, 0.1627], ["Ga", 0.5, 0.8333, 0.1627], ["Ga", 0.5, 0.3333, 0.1627], ["Ga", 0.6667, 0.6667, 0.1627], ["Ga", 0.8333, 1.0, 0.1627], ["Ga", 0.6667, 0.1667, 0.1627], ["Ga", 0.8333, 0.5, 0.1627], ["Ga", 0.0, 0.8333, 0.1627], ["Ga", 1.0, 0.3333, 0.1627], ["N", 0.0, 0.5, 0.176], ["N", 0.1667, 0.8333, 0.176], ["N", 0.0, 0.0, 0.176], ["N", 0.1667, 0.3333, 0.176], ["N", 0.3333, 0.6667, 0.176], ["N", 0.3333, 0.1667, 0.176], ["N", 0.5, 0.5, 0.176], ["N", 0.6667, 0.8333, 0.176], ["N", 0.5, 0.0, 0.176], ["N", 0.6667, 0.3333, 0.176], ["N", 0.8333, 0.6667, 0.176], ["N", 0.8333, 0.1667, 0.176], ["Ga", 0.0, 0.5, 0.2169], ["Ga", 0.1667, 0.8333, 0.2169], ["Ga", 0.0, 0.0, 0.2169], ["Ga", 0.1667, 0.3333, 0.2169], ["Ga", 0.3333, 0.6667, 0.2169], ["Ga", 0.3333, 0.1667, 0.2169], ["Ga", 0.5, 0.5, 0.2169], ["Ga", 0.6667, 0.8333, 0.2169], ["Ga", 0.5, 0.0, 0.2169], ["Ga", 0.6667, 0.3333, 0.2169], ["Ga", 0.8333, 0.6667, 0.2169], ["Ga", 0.8333, 0.1667, 0.2169], ["N", 0.1667, 0.6667, 0.2302], ["N", 0.3333, 1.0, 0.2302], ["N", 0.1667, 0.1667, 0.2302], ["N", 0.3333, 0.5, 0.2302], ["N", 0.5, 0.8333, 0.2302], ["N", 0.5, 0.3333, 0.2302], ["N", 0.6667, 0.6667, 0.2302], ["N", 0.8333, 1.0, 0.2302], ["N", 0.6667, 0.1667, 0.2302], ["N", 0.8333, 0.5, 0.2302], ["N", 0.0, 0.8333, 0.2302], ["N", 1.0, 0.3333, 0.2302], ["H", 0.3333, 1.0, 0.2515], ["H", 0.1667, 0.1667, 0.2515], ["H", 0.3333, 0.5, 0.2515], ["H", 0.5, 0.8333, 0.2515], ["H", 0.6667, 0.6667, 0.2515], ["H", 0.6667, 0.1667, 0.2515], ["H", 0.8333, 0.5, 0.2515], ["H", 0.0, 0.8333, 0.2515], ["H", 1.0, 0.3333, 0.2515], ["O", 0.157, 0.7149, 0.8333], ["O", 0.2733, 0.6625, 0.7858], ["O", 0.8503, 0.165, 0.6233], ["O", 0.6096, 0.4534, 0.6768], ["Ta", 0.6761, 0.6617, 0.9387], ["O", 0.8699, 0.6797, 0.6239], ["O", 0.1441, 0.6622, 0.6769], ["O", 0.424, 0.6778, 0.8377], ["Ta", 0.9761, 0.3439, 0.939], ["Ta", 0.1758, 0.8086, 0.7044], ["Ta", 0.3475, 0.0247, 0.9391], ["O", 0.1394, 0.4795, 0.9175], ["O", 0.7851, 0.4915, 0.7606], ["Nb", 0.3886, 0.3218, 0.8892], ["Ta", 0.2465, 0.5982, 0.8194], ["O", 0.9191, 0.711, 0.8277], ["O", 0.4325, 0.4888, 0.874], ["O", 0.0313, 0.1681, 0.8338], ["O", 0.8981, 0.7798, 0.7632], ["O", 0.5822, 0.6906, 0.9106], ["O", 0.3574, 0.6932, 0.625], ["O", 0.8609, 0.687, 0.9616], ["O", 0.3381, 0.8867, 0.9166], ["O", 0.0671, 0.4678, 0.8437], ["Ta", 0.2345, 0.0084, 0.6511], ["O", 0.3298, 0.237, 0.814], ["O", 0.155, 0.0005, 0.921], ["O", 0.0806, 0.7007, 0.922], ["O", 0.8468, 0.1935, 0.9617], ["O", 0.1821, 0.8703, 0.964], ["O", 0.5452, 0.5233, 0.9621], ["O", 0.659, 0.3227, 0.6261], ["Ta", 0.5106, 0.8525, 0.6394], ["O", 0.3282, 0.9478, 0.6774], ["O", 0.015, 0.4833, 0.9647], ["O", 0.6978, 0.7079, 0.8591], ["O", 0.4903, 0.2723, 0.8618], ["O", 0.32, 0.001, 0.826], ["O", 0.801, 0.2282, 0.7775], ["Ta", 0.9657, 0.9416, 0.6909], ["O", 0.0777, 0.9012, 0.8588], ["O", 0.4047, 0.1905, 0.6613], ["Ta", 0.9567, 0.5487, 0.8399], ["Ta", 0.1267, 0.8733, 0.8211], ["O", 0.797, 0.7768, 0.6767], ["O", 0.2107, 0.2081, 0.8744], ["O", 0.1303, 0.0847, 0.6685], ["O", 0.1249, 0.2937, 0.9646], ["O", 0.6929, 0.8069, 0.9613], ["O", 0.779, 0.3956, 0.8296], ["O", 0.5308, 0.9562, 0.7886], ["O", 0.9061, 0.0683, 0.6766], ["O", 0.8566, 0.5498, 0.666], ["O", 0.4485, 0.196, 0.9172], ["Ta", 0.5917, 0.2848, 0.6626], ["O", 0.6632, 0.3326, 0.962], ["O", 0.6625, 0.85, 0.6235], ["O", 0.0651, 0.9899, 0.8011], ["Ta", 0.9748, 0.6611, 0.7646], ["O", 0.9672, 0.5317, 0.7953], ["Nb", 0.6588, 0.0354, 0.7642], ["Ta", 0.0081, 0.1419, 0.8734], ["O", 0.5717, 0.2697, 0.7946], ["O", 0.0538, 0.6613, 0.7305], ["O", 0.1675, 0.8303, 0.6252], ["O", 0.3251, 0.6823, 0.9581], ["O", 0.5773, 0.1186, 0.7388], ["O", 0.2693, 0.0993, 0.6174], ["O", 0.9186, 0.9802, 0.7265], ["Ta", 0.466, 0.1854, 0.8271], ["O", 0.5908, 0.1161, 0.8401], ["O", 0.089, 0.1755, 0.7683], ["O", 0.9005, 0.957, 0.8762], ["O", 0.1264, 0.8023, 0.7842], ["O", 0.6144, 0.9012, 0.8729], ["O", 0.4794, 0.0356, 0.964], ["Ta", 0.0294, 0.6535, 0.6471], ["O", 0.3061, 0.3196, 0.9237], ["O", 0.5295, 0.8689, 0.6776], ["O", 0.0089, 0.99, 0.9615], ["O", 0.0237, 0.5228, 0.6225], ["Nb", 0.2514, 0.6744, 0.9226], ["O", 0.3621, 0.6872, 0.8926], ["Ta", 0.5216, 0.6961, 0.8717], ["O", 0.2964, 0.1544, 0.9642], ["Ta", 0.02, 0.8143, 0.9372], ["O", 0.6227, 0.926, 0.7291], ["O", 0.7956, 0.9723, 0.7783], ["O", 0.5842, 0.5573, 0.6262], ["Nb", 0.6716, 0.0874, 0.8709], ["O", 0.8658, 0.7614, 0.9109], ["Ta", 0.1482, 0.1664, 0.9417], ["Ta", 0.6569, 0.3203, 0.9243], ["O", 0.6219, 0.1594, 0.6836], ["O", 0.4999, 0.9999, 0.6231], ["Ta", 0.162, 0.2282, 0.8048], ["O", 0.9081, 0.6024, 0.8743], ["O", 0.106, 0.9257, 0.7166], ["O", 0.3413, 0.8651, 0.7245], ["O", 0.2215, 0.4152, 0.8077], ["Nb", 0.7257, 0.614, 0.6537], ["Ta", 0.9497, 0.9742, 0.7655], ["Ta", 0.7692, 0.3682, 0.789], ["O", 0.1434, 0.2985, 0.6256], ["Nb", 0.9862, 0.1414, 0.6406], ["O", 0.8669, 0.1946, 0.8706], ["Ta", 0.8864, 0.7636, 0.8674], ["Ta", 0.5221, 0.9905, 0.7086], ["O", 0.632, 0.1484, 0.9028], ["O", 0.0581, 0.835, 0.6698], ["O", 0.0225, 0.1905, 0.9149], ["O", 0.9752, 0.993, 0.6212], ["O", 0.639, 0.4699, 0.9131], ["O", 0.849, 0.3727, 0.9179]]}, "structure_after_r2scan": {"lattice_angstrom": [[9.567, 5.524, 0.0], [-9.567, 5.524, 0.0], [0.0, 0.0, 47.902]], "sites_fractional": [["Ga", 0.0022, 0.5001, 0.5843], ["Ga", 0.1718, 0.837, 0.5861], ["Ga", 0.0023, 0.0007, 0.5833], ["Ga", 0.1669, 0.3316, 0.5872], ["Ga", 0.3337, 0.6666, 0.5859], ["Ga", 0.3291, 0.1635, 0.5834], ["Ga", 0.5105, 0.5072, 0.5888], ["Ga", 0.6714, 0.8371, 0.585], ["Ga", 0.5013, 0.0024, 0.5842], ["Ga", 0.6671, 0.3324, 0.5871], ["Ga", 0.8387, 0.6698, 0.5855], ["Ga", 0.835, 0.1679, 0.5846], ["N", 0.1696, 0.669, 0.5722], ["N", 0.3358, 0.9992, 0.5709], ["N", 0.1658, 0.1696, 0.5707], ["N", 0.338, 0.4995, 0.5748], ["N", 0.5016, 0.8337, 0.5719], ["N", 0.5003, 0.335, 0.5742], ["N", 0.6724, 0.6705, 0.5725], ["N", 0.8343, 0.0017, 0.571], ["N", 0.6688, 0.1692, 0.5724], ["N", 0.8323, 0.4989, 0.5728], ["N", 0.0049, 0.8345, 0.572], ["N", 0.0033, 0.335, 0.5721], ["Ga", 0.1676, 0.6676, 0.5316], ["Ga", 0.3332, 0.9991, 0.5309], ["Ga", 0.1662, 0.1676, 0.5309], ["Ga", 0.3341, 0.4995, 0.5327], ["Ga", 0.5001, 0.8333, 0.5315], ["Ga", 0.5005, 0.3343, 0.5324], ["Ga", 0.6673, 0.6671, 0.5318], ["Ga", 0.833, 0.0, 0.531], ["Ga", 0.667, 0.1673, 0.5316], ["Ga", 0.8328, 0.4996, 0.5318], ["Ga", 0.0009, 0.8333, 0.5314], ["Ga", 0.001, 0.3335, 0.5316], ["N", 0.0, 0.5, 0.5181], ["N", 0.1667, 0.8333, 0.5181], ["N", 0.0, 0.0, 0.5181], ["N", 0.1667, 0.3333, 0.5181], ["N", 0.3333, 0.6667, 0.5181], ["N", 0.3333, 0.1667, 0.5181], ["N", 0.5, 0.5, 0.5181], ["N", 0.6667, 0.8333, 0.5181], ["N", 0.5, 0.0, 0.5181], ["N", 0.6667, 0.3333, 0.5181], ["N", 0.8333, 0.6667, 0.5181], ["N", 0.8333, 0.1667, 0.5181], ["Ga", 0.0, 0.5, 0.4773], ["Ga", 0.1667, 0.8333, 0.4773], ["Ga", 0.0, 0.0, 0.4773], ["Ga", 0.1667, 0.3333, 0.4773], ["Ga", 0.3333, 0.6667, 0.4773], ["Ga", 0.3333, 0.1667, 0.4773], ["Ga", 0.5, 0.5, 0.4773], ["Ga", 0.6667, 0.8333, 0.4773], ["Ga", 0.5, 0.0, 0.4773], ["Ga", 0.6667, 0.3333, 0.4773], ["Ga", 0.8333, 0.6667, 0.4773], ["Ga", 0.8333, 0.1667, 0.4773], ["N", 0.1667, 0.6667, 0.4639], ["N", 0.3333, 1.0, 0.4639], ["N", 0.1667, 0.1667, 0.4639], ["N", 0.3333, 0.5, 0.4639], ["N", 0.5, 0.8333, 0.4639], ["N", 0.5, 0.3333, 0.4639], ["N", 0.6667, 0.6667, 0.4639], ["N", 0.8333, 1.0, 0.4639], ["N", 0.6667, 0.1667, 0.4639], ["N", 0.8333, 0.5, 0.4639], ["N", 0.0, 0.8333, 0.4639], ["N", 1.0, 0.3333, 0.4639], ["Ga", 0.1667, 0.6667, 0.4231], ["Ga", 0.3333, 1.0, 0.4231], ["Ga", 0.1667, 0.1667, 0.4231], ["Ga", 0.3333, 0.5, 0.4231], ["Ga", 0.5, 0.8333, 0.4231], ["Ga", 0.5, 0.3333, 0.4231], ["Ga", 0.6667, 0.6667, 0.4231], ["Ga", 0.8333, 1.0, 0.4231], ["Ga", 0.6667, 0.1667, 0.4231], ["Ga", 0.8333, 0.5, 0.4231], ["Ga", 0.0, 0.8333, 0.4231], ["Ga", 1.0, 0.3333, 0.4231], ["N", 0.0, 0.5, 0.4097], ["N", 0.1667, 0.8333, 0.4097], ["N", 0.0, 0.0, 0.4097], ["N", 0.1667, 0.3333, 0.4097], ["N", 0.3333, 0.6667, 0.4097], ["N", 0.3333, 0.1667, 0.4097], ["N", 0.5, 0.5, 0.4097], ["N", 0.6667, 0.8333, 0.4097], ["N", 0.5, 0.0, 0.4097], ["N", 0.6667, 0.3333, 0.4097], ["N", 0.8333, 0.6667, 0.4097], ["N", 0.8333, 0.1667, 0.4097], ["Ga", 0.0, 0.5, 0.3689], ["Ga", 0.1667, 0.8333, 0.3689], ["Ga", 0.0, 0.0, 0.3689], ["Ga", 0.1667, 0.3333, 0.3689], ["Ga", 0.3333, 0.6667, 0.3689], ["Ga", 0.3333, 0.1667, 0.3689], ["Ga", 0.5, 0.5, 0.3689], ["Ga", 0.6667, 0.8333, 0.3689], ["Ga", 0.5, 0.0, 0.3689], ["Ga", 0.6667, 0.3333, 0.3689], ["Ga", 0.8333, 0.6667, 0.3689], ["Ga", 0.8333, 0.1667, 0.3689], ["N", 0.1667, 0.6667, 0.3555], ["N", 0.3333, 1.0, 0.3555], ["N", 0.1667, 0.1667, 0.3555], ["N", 0.3333, 0.5, 0.3555], ["N", 0.5, 0.8333, 0.3555], ["N", 0.5, 0.3333, 0.3555], ["N", 0.6667, 0.6667, 0.3555], ["N", 0.8333, 1.0, 0.3555], ["N", 0.6667, 0.1667, 0.3555], ["N", 0.8333, 0.5, 0.3555], ["N", 0.0, 0.8333, 0.3555], ["N", 1.0, 0.3333, 0.3555], ["H", 0.3333, 1.0, 0.3342], ["H", 0.1667, 0.1667, 0.3342], ["H", 0.3333, 0.5, 0.3342], ["H", 0.5, 0.8333, 0.3342], ["H", 0.6667, 0.6667, 0.3342], ["H", 0.6667, 0.1667, 0.3342], ["H", 0.8333, 0.5, 0.3342], ["H", 0.0, 0.8333, 0.3342], ["H", 1.0, 0.3333, 0.3342], ["Ga", 0.9988, 0.4977, 0.0018], ["Ga", 0.1681, 0.8367, 0.0019], ["Ga", 0.9962, 0.9961, 0.0003], ["Ga", 0.1609, 0.3304, 0.0023], ["Ga", 0.3305, 0.6676, 0.9969], ["Ga", 0.3279, 0.165, 0.0018], ["Ga", 0.5016, 0.5002, 0.9994], ["Ga", 0.6681, 0.8306, 0.9983], ["Ga", 0.499, 0.0032, 0.0004], ["Ga", 0.664, 0.3312, 0.0004], ["Ga", 0.8337, 0.6667, 0.0009], ["Ga", 0.8326, 0.1668, 0.9997], ["N", 0.1672, 0.6678, 0.013], ["N", 0.3332, 0.0014, 0.0149], ["N", 0.1614, 0.1639, 0.0147], ["N", 0.3325, 0.5013, 0.0115], ["N", 0.4998, 0.833, 0.0111], ["N", 0.4972, 0.3321, 0.0132], ["N", 0.6671, 0.6659, 0.0139], ["N", 0.8306, 0.9985, 0.0127], ["N", 0.6665, 0.1666, 0.0135], ["N", 0.8311, 0.4988, 0.0133], ["N", 0.9991, 0.8323, 0.0142], ["N", 0.9968, 0.3315, 0.0152], ["Ga", 0.1675, 0.6669, 0.054], ["Ga", 0.3336, 0.0004, 0.0549], ["Ga", 0.1657, 0.1659, 0.0548], ["Ga", 0.3337, 0.501, 0.0534], ["Ga", 0.5002, 0.8331, 0.053], ["Ga", 0.4998, 0.3335, 0.0541], ["Ga", 0.6669, 0.667, 0.0541], ["Ga", 0.8328, 0.9998, 0.0536], ["Ga", 0.667, 0.1667, 0.0541], ["Ga", 0.8329, 0.5, 0.0542], ["Ga", 0.9998, 0.8334, 0.0546], ["Ga", 0.9991, 0.3325, 0.0549], ["N", 0.0, 0.5, 0.0676], ["N", 0.1667, 0.8333, 0.0676], ["N", 0.0, 0.0, 0.0676], ["N", 0.1667, 0.3333, 0.0676], ["N", 0.3333, 0.6667, 0.0676], ["N", 0.3333, 0.1667, 0.0676], ["N", 0.5, 0.5, 0.0676], ["N", 0.6667, 0.8333, 0.0676], ["N", 0.5, 0.0, 0.0676], ["N", 0.6667, 0.3333, 0.0676], ["N", 0.8333, 0.6667, 0.0676], ["N", 0.8333, 0.1667, 0.0676], ["Ga", 0.0, 0.5, 0.1084], ["Ga", 0.1667, 0.8333, 0.1084], ["Ga", 0.0, 0.0, 0.1084], ["Ga", 0.1667, 0.3333, 0.1084], ["Ga", 0.3333, 0.6667, 0.1084], ["Ga", 0.3333, 0.1667, 0.1084], ["Ga", 0.5, 0.5, 0.1084], ["Ga", 0.6667, 0.8333, 0.1084], ["Ga", 0.5, 0.0, 0.1084], ["Ga", 0.6667, 0.3333, 0.1084], ["Ga", 0.8333, 0.6667, 0.1084], ["Ga", 0.8333, 0.1667, 0.1084], ["N", 0.1667, 0.6667, 0.1218], ["N", 0.3333, 1.0, 0.1218], ["N", 0.1667, 0.1667, 0.1218], ["N", 0.3333, 0.5, 0.1218], ["N", 0.5, 0.8333, 0.1218], ["N", 0.5, 0.3333, 0.1218], ["N", 0.6667, 0.6667, 0.1218], ["N", 0.8333, 1.0, 0.1218], ["N", 0.6667, 0.1667, 0.1218], ["N", 0.8333, 0.5, 0.1218], ["N", 0.0, 0.8333, 0.1218], ["N", 1.0, 0.3333, 0.1218], ["Ga", 0.1667, 0.6667, 0.1627], ["Ga", 0.3333, 1.0, 0.1627], ["Ga", 0.1667, 0.1667, 0.1627], ["Ga", 0.3333, 0.5, 0.1627], ["Ga", 0.5, 0.8333, 0.1627], ["Ga", 0.5, 0.3333, 0.1627], ["Ga", 0.6667, 0.6667, 0.1627], ["Ga", 0.8333, 1.0, 0.1627], ["Ga", 0.6667, 0.1667, 0.1627], ["Ga", 0.8333, 0.5, 0.1627], ["Ga", 0.0, 0.8333, 0.1627], ["Ga", 1.0, 0.3333, 0.1627], ["N", 0.0, 0.5, 0.176], ["N", 0.1667, 0.8333, 0.176], ["N", 0.0, 0.0, 0.176], ["N", 0.1667, 0.3333, 0.176], ["N", 0.3333, 0.6667, 0.176], ["N", 0.3333, 0.1667, 0.176], ["N", 0.5, 0.5, 0.176], ["N", 0.6667, 0.8333, 0.176], ["N", 0.5, 0.0, 0.176], ["N", 0.6667, 0.3333, 0.176], ["N", 0.8333, 0.6667, 0.176], ["N", 0.8333, 0.1667, 0.176], ["Ga", 0.0, 0.5, 0.2169], ["Ga", 0.1667, 0.8333, 0.2169], ["Ga", 0.0, 0.0, 0.2169], ["Ga", 0.1667, 0.3333, 0.2169], ["Ga", 0.3333, 0.6667, 0.2169], ["Ga", 0.3333, 0.1667, 0.2169], ["Ga", 0.5, 0.5, 0.2169], ["Ga", 0.6667, 0.8333, 0.2169], ["Ga", 0.5, 0.0, 0.2169], ["Ga", 0.6667, 0.3333, 0.2169], ["Ga", 0.8333, 0.6667, 0.2169], ["Ga", 0.8333, 0.1667, 0.2169], ["N", 0.1667, 0.6667, 0.2302], ["N", 0.3333, 1.0, 0.2302], ["N", 0.1667, 0.1667, 0.2302], ["N", 0.3333, 0.5, 0.2302], ["N", 0.5, 0.8333, 0.2302], ["N", 0.5, 0.3333, 0.2302], ["N", 0.6667, 0.6667, 0.2302], ["N", 0.8333, 1.0, 0.2302], ["N", 0.6667, 0.1667, 0.2302], ["N", 0.8333, 0.5, 0.2302], ["N", 0.0, 0.8333, 0.2302], ["N", 1.0, 0.3333, 0.2302], ["H", 0.3333, 1.0, 0.2515], ["H", 0.1667, 0.1667, 0.2515], ["H", 0.3333, 0.5, 0.2515], ["H", 0.5, 0.8333, 0.2515], ["H", 0.6667, 0.6667, 0.2515], ["H", 0.6667, 0.1667, 0.2515], ["H", 0.8333, 0.5, 0.2515], ["H", 0.0, 0.8333, 0.2515], ["H", 1.0, 0.3333, 0.2515], ["O", 0.1328, 0.6962, 0.8321], ["O", 0.2465, 0.6365, 0.7859], ["O", 0.847, 0.1637, 0.623], ["O", 0.5972, 0.4426, 0.6763], ["Ta", 0.6685, 0.6559, 0.9386], ["O", 0.8631, 0.674, 0.6241], ["O", 0.1331, 0.6548, 0.677], ["O", 0.4028, 0.6604, 0.8381], ["Ta", 0.9664, 0.3351, 0.9387], ["Ta", 0.1554, 0.7957, 0.705], ["Ta", 0.3396, 0.0192, 0.9387], ["O", 0.1302, 0.4727, 0.9176], ["O", 0.7553, 0.4695, 0.7592], ["Nb", 0.3709, 0.3076, 0.8882], ["Ta", 0.2242, 0.5793, 0.8198], ["O", 0.8967, 0.6964, 0.827], ["O", 0.4258, 0.4784, 0.8739], ["O", 0.0034, 0.1449, 0.8333], ["O", 0.8675, 0.7614, 0.7624], ["O", 0.5747, 0.6819, 0.9101], ["O", 0.3508, 0.686, 0.6244], ["O", 0.8542, 0.6824, 0.9616], ["O", 0.3284, 0.88, 0.9165], ["O", 0.0408, 0.4488, 0.8426], ["Ta", 0.2248, 0.0012, 0.6511], ["O", 0.3009, 0.2119, 0.8136], ["O", 0.1471, 0.9951, 0.9206], ["O", 0.0704, 0.6934, 0.9216], ["O", 0.8405, 0.185, 0.9618], ["O", 0.1752, 0.8649, 0.9635], ["O", 0.5374, 0.5175, 0.9619], ["O", 0.6578, 0.3199, 0.6257], ["Ta", 0.5026, 0.8448, 0.6391], ["O", 0.3152, 0.9444, 0.6794], ["O", 0.0048, 0.4758, 0.9643], ["O", 0.6844, 0.7029, 0.858], ["O", 0.4612, 0.2469, 0.8609], ["O", 0.2978, 0.977, 0.8234], ["O", 0.7727, 0.2098, 0.7774], ["Ta", 0.9515, 0.9325, 0.6904], ["O", 0.0605, 0.8891, 0.8572], ["O", 0.3997, 0.1815, 0.6583], ["Ta", 0.9312, 0.5312, 0.839], ["Ta", 0.1029, 0.8541, 0.8191], ["O", 0.7853, 0.7672, 0.6764], ["O", 0.1915, 0.2037, 0.8734], ["O", 0.1222, 0.0767, 0.6688], ["O", 0.1191, 0.2883, 0.9646], ["O", 0.6857, 0.8024, 0.9609], ["O", 0.7515, 0.3783, 0.8293], ["O", 0.5001, 0.9367, 0.7874], ["O", 0.9006, 0.0657, 0.6763], ["O", 0.8445, 0.5377, 0.6654], ["O", 0.4384, 0.1932, 0.917], ["Ta", 0.5861, 0.2772, 0.6619], ["O", 0.6563, 0.3268, 0.9621], ["O", 0.6572, 0.8463, 0.6235], ["O", 0.0415, 0.9712, 0.7994], ["Ta", 0.9414, 0.6414, 0.7632], ["O", 0.9356, 0.5153, 0.7946], ["Nb", 0.6308, 0.0166, 0.7636], ["Ta", 0.9889, 0.1315, 0.8732], ["O", 0.5423, 0.2519, 0.7936], ["O", 0.0224, 0.6445, 0.7291], ["O", 0.1611, 0.822, 0.6255], ["O", 0.3182, 0.6766, 0.9582], ["O", 0.551, 0.1029, 0.7383], ["O", 0.2525, 0.0864, 0.6167], ["O", 0.8938, 0.9649, 0.7256], ["Ta", 0.4399, 0.1623, 0.8259], ["O", 0.5704, 0.0996, 0.8388], ["O", 0.06, 0.1592, 0.768], ["O", 0.8864, 0.9467, 0.877], ["O", 0.0977, 0.78, 0.7824], ["O", 0.5966, 0.8903, 0.8726], ["O", 0.4732, 0.0318, 0.9634], ["Ta", 0.0198, 0.6453, 0.6469], ["O", 0.2925, 0.3109, 0.9228], ["O", 0.5121, 0.8587, 0.6771], ["O", 0.0005, 0.983, 0.9615], ["O", 0.0168, 0.5165, 0.6223], ["Nb", 0.2414, 0.6672, 0.9232], ["O", 0.3513, 0.6776, 0.8932], ["Ta", 0.508, 0.6862, 0.8715], ["O", 0.2877, 0.1487, 0.9639], ["Ta", 0.0111, 0.8078, 0.9368], ["O", 0.5955, 0.9091, 0.7287], ["O", 0.7682, 0.9542, 0.7774], ["O", 0.5764, 0.5507, 0.6259], ["Nb", 0.653, 0.0763, 0.8701], ["O", 0.8574, 0.7549, 0.9106], ["Ta", 0.1375, 0.1591, 0.9415], ["Ta", 0.6477, 0.314, 0.9244], ["O", 0.6074, 0.1487, 0.6836], ["O", 0.4923, 0.9934, 0.6231], ["Ta", 0.1357, 0.2079, 0.8045], ["O", 0.8897, 0.5902, 0.8735], ["O", 0.0867, 0.9154, 0.7168], ["O", 0.3175, 0.8465, 0.7253], ["O", 0.1987, 0.3952, 0.8087], ["Nb", 0.7153, 0.6036, 0.6535], ["Ta", 0.9231, 0.9585, 0.7645], ["Ta", 0.7403, 0.3496, 0.7885], ["O", 0.1413, 0.2942, 0.6252], ["Nb", 0.9822, 0.14, 0.6406], ["O", 0.8485, 0.1844, 0.8704], ["Ta", 0.8713, 0.7539, 0.8669], ["Ta", 0.4965, 0.9766, 0.708], ["O", 0.6152, 0.1405, 0.9017], ["O", 0.046, 0.8263, 0.6695], ["O", 0.0096, 0.1824, 0.9152], ["O", 0.9672, 0.9903, 0.6212], ["O", 0.6407, 0.4693, 0.9138], ["O", 0.8376, 0.3584, 0.9173]]}, "definitions": "The barrier for holes is the channel's valence edge less the insulator's, and that for electrons is the insulator's conduction edge less the channel's. By our own rule, the glass's valence edge passes over one filled level for every 20 anions, which in oxides usually puts it 0.2 to 0.7 eV under the highest, and with nitrogen can put it further. Its conduction edge passes over up to as many empty levels that are spread over fewer than ten atoms.", "run_times": ["r²SCAN and HSE06 on the channel's crystal (4 atoms): 11 s on 16 vCPUs (Intel Xeon).", "melt, quench and vibrations of the glass with PET-MAD, 6 runs (105 atoms): 1,730 to 3,274 s each on 4 vCPUs (AMD EPYC).", "r²SCAN relaxation of the glass in the DFT code, 6 runs (105 atoms): 394 to 1,027 s each on 16 vCPUs (Intel Xeon).", "levels of the glass in the DFT code, once with HSE06 and twice with dielectric-dependent PBE0, 6 runs (105 atoms): 296 to 383 s each on 16 vCPUs (AMD EPYC).", "melt and quench of the insulator on the channel with PET-MAD, 10 runs (282 atoms): 1,090 to 1,834 s each on 16 vCPUs (AMD EPYC, Intel Xeon).", "r²SCAN relaxation of the stack in the DFT code, 10 runs (372 atoms): 410 to 1,244 s each on 16 vCPUs (AMD EPYC, Intel Xeon)."]}